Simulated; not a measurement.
{"step": "CHCCHCC* → CCCHCC* + H*", "face": "RuAl(110)", "about": "Part of a network of reactions for the thermal atomic layer deposition of RuAl on itself. The slab was cut from the crystal at rev-vdW-DF2's lattice (a = 2.993 Å), and is 6.3 Å thick, with its lowest 50% of atoms held and Al and Ru outermost. In rev-vdW-DF2 its surface energy is 42% above that of the lowest face that was tried, (100), at chemical potentials midway between those of the film's equilibria with its two neighbouring solids. In rev-vdW-DF2's tests of this slab with Cl, CO and an adatom, a finer k-mesh than the energies' moved an energy of adsorption by up to 0.007 eV (0.4%), a wider cell (where the site was the same) by 0.01 eV (0.6%), and more held layers by 0.05 eV (2.7%), where the percentages are of those energies' mean size. The clean slab has no moment in rev-vdW-DF2, but r²SCAN+rVV10 has a magnetic state that is 1 meV an atom lower, which isn't used.", "method": "Plane-wave PAW DFT in our DFT code. rev-vdW-DF2 made the structures and vibrations, from starts that learned potentials proposed, and r²SCAN+rVV10, optB88-vdW and RPBE are single points on those structures. optB88-vdW is close kin to rev-vdW-DF2, so their agreement shows little, and RPBE has no dispersion, so it binds large fragments too weakly. A star marks what is adsorbed. Each fragment is alone in its cell on a clean face, where a film that grows is crowded and rough. Energies are electronic, with no zero-point energy unless they say so. The slab is Al32Ru32, with its lowest 32 atoms held, in a cell of 1.01 nm² by 22.5 Å, with a dipole correction. Its k-mesh is 2×2 shifted for structures and 3×3 for energies, which are extrapolated from a Gaussian smearing of 0.2 eV. Each energy had a search for lower electronic states. rev-vdW-DF2's also tested for a magnet, and the other methods have spin only where it found one. Wavenumbers are with the slab held still, so by the reduced mass the stretch of a bond to one of its atoms is too low, by up to about half where that atom is much the lighter. Reactants and products are each at their lowest found, and apart, from runs that aren't among those timed here. Atoms count as bonded within 1.22 times the sum of their covalent radii plus 0.1 Å, and hollows of different stacking aren't told apart.", "search": "The learned potential PET-MAD began 18 scans and 40 guesses with the bonds half made, and refined the lowest, which it also tried at 24 other places. Another learned potential climbed from 32 copies of the lowest tops. DFT tried 3 of the lowest paths, and a lower one may exist. Moves between sites and conformers are taken to be faster than the step. One calculator jumped between all these structures, which is the likely cause of any warning on its trajectory's energy.", "known_errors": ["Against 15 barriers of small molecules on Ru, Rh, Ir and NiAl, derived from measurements (three are those of functionals that match molecular beams, one of them RPBE), the mean absolute error was 0.41 eV (46% of the mean size) in rev-vdW-DF2, 0.50 (55%) in r²SCAN+rVV10, 0.35 (39%) in optB88-vdW and 0.16 (18%) in RPBE. On average rev-vdW-DF2 put the 7 from the gas 0.56 eV (77%) too low, the 5 splittings on the surface 0.29 eV (31%) too low and the 3 recombinations 0.28 eV (22%) too high. In rev-vdW-DF2, 29 differences between them of over 0.2 eV (0.87 on average) were 58% off, and 86% had the right sign. So rev-vdW-DF2 missed our pass mark (0.2 eV and 25%, with differences under 50% off and 85% right in sign). RPBE met it. Trends between faces are barely tested. No measured case had a halogen, a precursor or a large ligand, or was on Mo or a silicide.", "A random 162 steps were searched again on PET-MAD alone, about three times as hard and from another seed. In rev-vdW-DF2 its top was over 0.1 eV lower (about 14% of a typical barrier) in 24, and that much higher in 11. Only 10 of the lower ones were converged saddles that lead to the products, and those were at most 0.5 eV lower.", "As a test of the program alone, VASP made r²SCAN+rVV10 single points on the same structures for 1099 steps of smaller fragments without spin. Its barriers differed from our DFT code's by a mean 0.004 eV (0.6% of their mean size), and by at most 0.03."], "outcome": "The top is a saddle that was converged on DFT's forces, with a negative curvature along its mode. DFT relaxations from its two sides gave the structures before and after it. Those could stop at 0.05 eV/Å, so either may be a shelf and no true minimum.", "top_above_the_reactants_eV": {"rev-vdW-DF2": 0.93, "r²SCAN+rVV10": 0.93, "optB88-vdW": 0.96, "RPBE": 1.0, "range": "0.07 eV, 7% of their mean size (0.03 eV without RPBE)"}, "reaction_energy_eV": {"rev-vdW-DF2": 0.27, "r²SCAN+rVV10": 0.17, "optB88-vdW": 0.29, "RPBE": 0.34, "range": "0.17 eV, 64% of their mean size (0.12 eV without RPBE)", "signs": "agree"}, "rates": {"about": "By transition-state theory, at kT/h over the highest in free energy of the top and the two sides, with no tunnelling, diffusion or count of equivalent paths. Where two fragments meet, a constant is per site, and is to be multiplied by both coverages. The adsorbate's atoms vibrate harmonically on a rigid slab, with imaginary modes and those under 50 cm⁻¹ raised to that, which understates the entropy of what is loosely bound.", "°C": [200, 300, 400], "forward": {"rev-vdW-DF2_zero_point_change_to_the_top_eV": -0.15, "rev-vdW-DF2_prefactor_over_the_top_at_300_°C_per_s": "1.2e+13", "log10_rate_constant_per_s": {"rev-vdW-DF2": [4.7, 6.2, 7.3], "r²SCAN+rVV10": [4.7, 6.2, 7.3], "optB88-vdW": [4.3, 5.9, 7.0], "RPBE": [3.9, 5.6, 6.8], "range": [0.8, 0.6, 0.5], "range_without_RPBE": [0.4, 0.3, 0.3]}}, "backward": {"rev-vdW-DF2_zero_point_change_to_the_top_eV": -0.04, "rev-vdW-DF2_prefactor_over_the_top_at_300_°C_per_s": "1.4e+13", "log10_rate_constant_per_s": {"rev-vdW-DF2": [6.4, 7.7, 8.5], "r²SCAN+rVV10": [5.4, 6.8, 7.8], "optB88-vdW": [6.3, 7.6, 8.5], "RPBE": [6.4, 7.6, 8.5], "range": [1.0, 0.9, 0.7], "range_without_RPBE": [1.0, 0.9, 0.7]}}}, "in_rev-vdW-DF2": {"apart": {"CHCCHCC*": "C to 1 Al and 2 Ru (×3); C to 1 Al and 1 Ru; C to 1 Ru", "CCCHCC*": "C to 1 Al and 2 Ru (×3); C to 1 Ru; C to 2 Al and 1 Ru", "H*": "H to 2 Ru"}, "along_the_path": {"before": {"eV_against_the_top_on_the_structures_mesh": -0.57, "parting_C6–H7_Å": 1.11, "bonded": "C to 1 Al and 2 Ru (×3); C to 1 Ru; C to 2 Al and 1 Ru"}, "top": {"eV_against_the_top_on_the_structures_mesh": 0.0, "parting_C6–H7_Å": 1.57, "bonded": "C to 1 Al and 2 Ru (×3); C to 1 Ru; C to 1 Al and 1 Ru; H to 1 Ru"}, "after": {"eV_against_the_top_on_the_structures_mesh": -0.77, "parting_C6–H7_Å": 3.19, "bonded": "C to 1 Al and 2 Ru (×3); C to 1 Ru; C to 1 Al and 1 Ru; H to 2 Ru"}}, "at_the_top": {"bonds_to_the_slab_Å": {"C1–Al(s)": [1.99], "C1–Ru(s)": [2.04, 2.13], "C2–Ru(s)": [2.12, 2.23], "C2–Al(s)": [2.19], "C3–Ru(s)": [2.39], "C5–Ru(s)": [2.15], "C5–Al(s)": [2.3], "C6–Ru(s)": [1.97, 2.06], "C6–Al(s)": [2.13], "H7–Ru(s)": [1.71]}, "own_bonds_Å": {"C1–C2": 1.39, "C2–C3": 1.45, "C3–H4": 1.1, "C3–C5": 1.45, "C5–C6": 1.35}, "bader_charge_e": -2.4, "bader_charges_e": {"C1": -0.82, "C2": -0.58, "C3": -0.05, "H4": 0.08, "C5": -0.4, "C6": -0.61, "H7": -0.02}, "work_function_eV": {"clean": 4.91, "with_it": 4.76}, "d_band_centre_of_the_bonded_atoms_when_clean_eV": -0.83, "largest_move_of_a_slab_atom_Å": 0.26, "wavenumbers_cm-1": "907i 238 260 285 323 354 408 434 464 495 496 563 636 763 931 1065 1238 1350 1480 1696 3030", "structure_Å": "C1 0.00 0.00 1.33; C2 0.99 -0.97 1.46; C3 0.81 -2.33 1.95; H4 0.09 -2.49 2.76; C5 1.67 -3.44 1.58; C6 1.64 -4.76 1.32; H7 1.25 -6.17 1.88; Al(s) -1.30 0.97 0.18; Ru(s) -0.44 -1.63 0.03; Ru(s) 1.45 0.74 0.11; Al(s) 2.41 -1.60 -0.09; Al(s) 0.29 -4.02 -0.16; Ru(s) 3.08 -3.99 0.06; Ru(s) 1.36 -6.35 0.19"}}, "run_times": ["a search for a fragment's poses with the learned potential PET-MAD (71 atoms): 471 s on 16 vCPUs (AMD EPYC).", "a search for a step's saddles with the learned potential PET-MAD (71 atoms): 506 s on 16 vCPUs (AMD EPYC).", "rev-vdW-DF2 search for a saddle and its ends in our DFT code, with the learned potential PET-MAD choosing the steps, 2 runs (71 atoms): 221 to 444 s each on 16 vCPUs (AMD EPYC).", "rev-vdW-DF2 relaxation of a slab in our DFT code (64 atoms): 22 s on 16 vCPUs (AMD EPYC).", "rev-vdW-DF2 single point on a slab in our DFT code, with a search for lower electronic states, 3 runs (64 to 71 atoms): 40 to 566 s each on 16 vCPUs (Intel Xeon).", "r²SCAN+rVV10 single point on a slab in our DFT code, with a search for lower electronic states, 2 runs (64 to 71 atoms): 60 to 93 s each on 16 vCPUs (AMD EPYC).", "optB88-vdW single point on a slab in our DFT code, with a search for lower electronic states, 2 runs (64 to 71 atoms): 52 to 61 s each on 16 vCPUs (AMD EPYC, Intel Xeon).", "RPBE single point on a slab in our DFT code, with a search for lower electronic states, 2 runs (64 to 71 atoms): 22 to 48 s each on 16 vCPUs (Intel Xeon).", "searches for saddles and their ends with a learned potential, and not DFT (71 atoms): 24 s on one shared H100.", "rev-vdW-DF2 force constants of an adsorbate by finite differences in our DFT code, 2 runs (71 atoms): 153 to 431 s each on 16 vCPUs (AMD EPYC, Intel Xeon)."]}